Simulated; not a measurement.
{"formula": "Cs3Sr2PaS6", "space_group": "C2/m", "property": "phonon spectrum", "method": {"name": "harmonic phonons by finite displacements in r²SCAN+rVV10", "program": "The DFT code for the forces and phonopy 4.13 for the interpolation, with our own scripts for the force constants and sums", "known_error": "In our tests of r²SCAN on insulators without moments, the highest optical frequency at Γ, without any longitudinal shift, was typically 1.3% from the measured one (91 crystals) and the entropy at 298 K 1.2% (62), with nine in ten within about 6 and 4%, but one soft polar mode was 30% too low."}, "notes": ["The force constants are from frozen waves at 6 distinct wavevectors, on a superlattice that is at least 14 Å across.", "The LO–TO splitting is from Born charges and ε∞ found by perturbation theory with r²SCAN.", "The sums over the modes are given whether or not the crystal survives to each temperature, and leave out anharmonicity and thermal expansion.", "An instability between the calculated wavevectors could be missed, as could a weak one to a uniform strain.", "The Debye temperature is that of a Debye spectrum with the same mean frequency, and can lie far from the usual one, which rests on the sound waves.", "The dispersion's lines are in the reciprocal axes of the conventional cell, and run from Γ up to the wave that doubles the primitive cell. A point with * is interpolated, which is least sure for the lowest branches, and can make a real mode imaginary. At ζ = 0 the longitudinal modes have their shift for that direction.", "Wavevectors q are in the reciprocal axes of the conventional cell. After ≡ comes the shortest equivalent one.", "The vibrations are calculated without spin–orbit coupling, which can shift them with such heavy atoms.", "The remaining notes are on the crystal's structure and ground state.", "Few compounds of Pa have been made, so a missing competing phase is likelier than usual.", "The gap in r²SCAN+rVV10 is typically 20 to 30% too narrow, by our tests.", "With spin–orbit coupling a gap in r²SCAN+rVV10 is usually too narrow, so it needn't be nearer the real one than the gap without."], "values": {"has_imaginary_modes": false, "highest_frequency_cm-1": 324, "optical_frequencies_at_gamma_cm-1": [46, 56, 58, 59, 59, 62, 70, 74, 85, 91, 106, 127, 128, 130, 131, 168, 168, 176, 176, 181, 191, 192, 199, 200, 206, 207, 224, 228, 232, 240, 246, 255, 320], "frequencies_at_zone_boundary_cm-1": {"q = (1, 0, 0) ≡ (0, 1, 0)": [34, 43, 47, 51, 55, 58, 60, 61, 62, 75, 85, 91, 91, 96, 100, 105, 119, 144, 165, 170, 176, 183, 184, 188, 191, 200, 204, 214, 214, 220, 239, 241, 245, 248, 288, 323], "q = (0, 0, 1/2)": [39, 39, 40, 44, 53, 56, 59, 61, 70, 71, 77, 85, 86, 93, 127, 128, 130, 131, 168, 168, 176, 178, 179, 191, 193, 199, 204, 204, 209, 227, 228, 232, 241, 246, 304, 320], "q = (1/2, 1/2, 0)": [41, 41, 44, 51, 52, 59, 65, 68, 69, 73, 84, 89, 90, 94, 96, 106, 120, 141, 164, 171, 176, 178, 187, 190, 195, 199, 204, 212, 214, 215, 237, 245, 252, 252, 282, 322], "q = (1, 0, 1/2) ≡ (0, 1, 1/2)": [41, 46, 46, 48, 51, 60, 64, 65, 71, 73, 84, 86, 91, 92, 95, 106, 123, 142, 165, 170, 175, 179, 185, 186, 194, 200, 205, 210, 213, 214, 237, 251, 255, 258, 270, 322], "q = (1/2, 1/2, 1/2)": [41, 44, 45, 49, 52, 57, 59, 64, 68, 71, 84, 89, 91, 94, 94, 108, 122, 143, 165, 171, 176, 176, 186, 190, 192, 199, 204, 208, 214, 220, 242, 242, 253, 255, 273, 322]}, "dispersion_cm-1": {"(ζ, 0, 0)": {"ζ = 0": [0, 0, 0, 47, 57, 58, 59, 59, 62, 70, 74, 85, 91, 106, 127, 128, 130, 134, 168, 168, 176, 176, 181, 191, 199, 199, 206, 207, 216, 224, 228, 232, 246, 251, 302, 320], "ζ = 1/2*": [41, 44, 47, 51, 52, 59, 60, 67, 68, 73, 81, 89, 92, 94, 95, 110, 129, 134, 163, 171, 173, 184, 185, 193, 194, 196, 202, 214, 214, 216, 235, 240, 247, 261, 282, 322], "ζ = 1": [34, 43, 47, 51, 55, 58, 60, 61, 62, 75, 85, 91, 91, 96, 100, 105, 119, 144, 165, 170, 176, 183, 184, 188, 191, 200, 204, 214, 214, 220, 239, 241, 245, 248, 288, 323]}, "(0, ζ, 0)": {"ζ = 0": [0, 0, 0, 46, 57, 58, 59, 61, 63, 70, 74, 85, 91, 106, 127, 128, 131, 134, 168, 168, 176, 176, 181, 192, 199, 200, 206, 207, 217, 224, 228, 232, 240, 255, 304, 320], "ζ = 1/2*": [21, 32, 45, 46, 53, 54, 58, 63, 67, 72, 74, 87, 92, 102, 107, 112, 135, 140, 169, 169, 171, 183, 184, 190, 191, 199, 206, 211, 218, 221, 233, 237, 242, 251, 297, 321], "ζ = 1": [34, 43, 47, 51, 55, 58, 60, 61, 62, 75, 85, 91, 91, 96, 100, 105, 119, 144, 165, 170, 176, 183, 184, 188, 191, 200, 204, 214, 214, 220, 239, 241, 245, 248, 288, 323]}, "(0, 0, ζ)": {"ζ = 0": [0, 0, 0, 46, 57, 58, 59, 59, 62, 70, 74, 85, 92, 119, 127, 128, 130, 131, 168, 168, 176, 176, 181, 191, 192, 199, 205, 206, 207, 224, 228, 232, 240, 246, 305, 320], "ζ = 1/4*": [22, 22, 40, 46, 54, 56, 59, 60, 61, 70, 73, 85, 92, 109, 127, 128, 130, 131, 168, 168, 176, 177, 180, 191, 192, 199, 204, 206, 208, 226, 227, 232, 241, 246, 304, 320], "ζ = 1/2": [39, 39, 40, 44, 53, 56, 59, 61, 70, 71, 77, 85, 86, 93, 127, 128, 130, 131, 168, 168, 176, 178, 179, 191, 193, 199, 204, 204, 209, 227, 228, 232, 241, 246, 304, 320]}}, "density_of_states": {"bin_width_cm-1": 20, "percent_of_modes": [0, 3, 15, 11, 11, 4, 5, 1, 9, 13, 10, 5, 7, 2, 2, 0, 3]}, "mean_frequency_cm-1": 146, "mean_frequency_by_element_cm-1": {"Cs": 61, "Sr": 120, "Pa": 116, "S": 202}, "debye_temperature_of_the_mean_frequency_K": 280, "widest_gap_cm-1": 17, "branch_groups": [{"branches": 18, "range_cm-1": [0, 144], "kinetic_energy_percent": {"Cs": 49, "Sr": 27, "Pa": 13, "S": 11}}, {"branches": 17, "range_cm-1": [161, 306], "kinetic_energy_percent": {"S": 89}}, {"branches": 1, "range_cm-1": [320, 324], "kinetic_energy_percent": {"S": 99}}], "zero_point_energy_meV_per_atom": 27.2, "vibrational_free_energy_meV_per_atom": {"50 K": 26, "100 K": 20, "200 K": -3, "298 K": -38, "600 K": -189, "1000 K": -448}, "vibrational_entropy_J_per_K_mol_atoms": {"50 K": 6.3, "100 K": 15.5, "200 K": 29.5, "298 K": 38.7, "600 K": 55.6, "1000 K": 68.3}, "isochoric_heat_capacity_J_per_K_mol_atoms": {"50 K": 9.6, "100 K": 17.2, "200 K": 22.3, "298 K": 23.7, "600 K": 24.6, "1000 K": 24.8}, "isochoric_specific_heat_at_298_K_J_per_g_K": 0.285, "mean_on_site_force_constant_N_per_m": {"Cs": 33, "Sr": 85, "Pa": 259, "S": 84}, "rms_displacement_along_one_axis_at_298_K_Å": {"Cs": 0.14, "Sr": 0.103, "Pa": 0.084, "S": 0.106}, "rms_displacement_along_one_axis_at_0_K_Å": {"Cs": 0.048, "Sr": 0.044, "Pa": 0.03, "S": 0.055}, "rms_displacement_by_axis_at_298_K_Å": {"Cs": {"a": 0.152, "b": 0.144, "c": 0.127}, "Sr": {"a": 0.096, "b": 0.096, "c": 0.112}, "Pa": {"a": 0.082, "b": 0.081, "c": 0.087}, "S": {"a": 0.106, "b": 0.106, "c": 0.106}}}, "structure": {"cell": {"a": 7.394, "b": 12.775, "c": 8.352, "beta": 107}, "sites": [["Cs", "2a", 0, 0, 0], ["Cs", "4g", 0, 0.3244, 0], ["Sr", "4h", 0, 0.1658, 0.5], ["Pa", "2d", 0, 0.5, 0.5], ["S", "4i", 0.2648, 0, 0.6915], ["S", "8j", 0.2124, 0.3498, 0.6869]], "relaxed_in": "r²SCAN+rVV10", "starting_structure": "a calculated one from the Alexandria database"}, "ground_state": {"method": "r²SCAN+rVV10", "program": "dft", "energy_above_hull_meV_per_atom": 0, "magnetic_order": "none"}, "notes_on_the_results": {"notes": ["The optical frequencies at Γ are without the shift of the longitudinal modes, which takes none above the highest.", "The zone's boundary is listed only where a wave doubles the cell. The softest mode there has 78% of its kinetic energy on Cs and 11% on Pa. Cs moves furthest."]}, "run_times": {"this_property": ["r²SCAN+rVV10 single point, 99 runs: from 9 s (12 atoms, 96 k-points) to 59 s (24 atoms, 48 k-points) on 16 vCPUs, summing to 56 min.", "r²SCAN DFPT permittivity and Born charges with their ground state (12 atoms, 45 k-points, 96-point k-mesh for the field's response in a reduced basis, 320-point k-mesh for the sum of the electric susceptibility): 2.4 min on 16 vCPUs (AMD EPYC).", "phonopy, phonon spectrum and thermal properties from given force constants (12 atoms): 3 s on 4 vCPUs (AMD EPYC).", "phonopy, phonon density of states from given force constants (12 atoms): 2 s on 4 vCPUs (AMD EPYC).", "phonopy, phonon dispersion from given force constants (12 atoms): 2 s on 4 vCPUs (AMD EPYC).", "Together these used 16 vCPU-hours."]}}